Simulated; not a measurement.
{"formula": "Au6Al2Sn", "space_group": "C2/m", "property": "optical response and colour of a metal", "method": {"name": "r²SCAN", "program": "dft", "known_error": "In our tests on 21 metals, its reflectance near 633 nm missed the measured one by 4 percentage points in the median, but by 19 to 28 in copper, TiN and AuAl₂, and in an earlier test by 38 in VN."}, "notes": ["The spectrum is that of independent particles, without local fields or spin–orbit coupling. The free electrons' damping isn't calculated, but taken as 0.1 eV. The transitions between bands are smeared by 0.1 eV, and their lifetimes, which would smooth peaks and dips, are left out.", "A reflectance is a flat surface's at normal incidence, and the colour is that of its mirror reflection in daylight. They and ε are means over polarisations. The film is free-standing and has that mean ε, and the sunlight is AM1.5G. The sphere is far smaller than the wavelength, and a value for a range is a mean over photon energy.", "r²SCAN puts the filled d bands of Au too high, so any transitions from them begin too low, in a true metal by some tenths of an eV.", "The lowest plasmon is taken as the first energy at which ε₁ rises through zero with an ε₂ under 2, or under 5 if that zero is sharp."], "values": {"unscreened_plasma_energy_of_free_electrons_eV": 6.51, "least_unscreened_plasma_energy_over_polarisations_eV": 5.12, "polarisation_of_plasmon_and_onset": "in the direction in which the crystal conducts best", "lowest_plasmon_eV": null, "interband_onset_eV": null, "reflectance_percent": {"450 nm": 67, "550 nm": 70, "633 nm": 76, "650 nm": 76}, "permittivity_at_633_nm": {"ε1": -18, "ε2": 17}, "interband_ε2": {"0.5 eV": 91, "0.75 eV": 70, "1 eV": 43, "1.25 eV": 33, "1.5 eV": 27, "2 eV": 16, "3 eV": 8.7, "5 eV": 4.8}, "plasmonic_quality_−ε1/ε2_at_633_nm": 1.1, "colour_CIELAB": {"L*": 87, "a*": 2, "b*": 3, "C*": 4}, "sunlight_absorbed_by_an_opaque_piece_percent": 24, "daylight_through_a_10_nm_film_percent": 24, "width_of_hyperbolic_range_eV": 0.0, "absorption_of_a_small_sphere_in_water_um2_per_um3": {"400 to 700 nm": 16, "700 to 1350 nm": 2.6}, "mean_interband_ε2_from_800_to_2500_nm": 51}, "structure": {"cell": {"a": 8.234, "b": 4.578, "c": 9.155, "beta": 98.8}, "sites": [["Au", "4i", 0.0958, 0, 0.7066], ["Au", "4i", 0.3427, 0, 0.0935], ["Au", "4i", 0.4094, 0, 0.6255], ["Al", "4i", 0.2434, 0, 0.361], ["Sn", "2a", 0, 0, 0]], "relaxed_in": "r²SCAN", "starting_structure": "a calculated one from the Alexandria database"}, "ground_state": {"method": "r²SCAN", "program": "dft", "energy_above_hull_meV_per_atom": 53, "magnetic_order": "none"}, "notes_on_the_results": {"notes": ["The free electrons' plasma energy is 6.51 eV (7.2 along b, 7.0 at 12° from a and 5.1 at 20° from c). The plasmon is given for light polarised in the direction in which the crystal conducts best. That polarisation's ε₁ first rises through zero at 9.53 eV, but with an ε₂ of 2.4 that is too damped to count as a plasmon. With such a loss a zero counts only if its width is under a fifth of its energy, and this one's width is more than that energy. That polarisation has no plasmon up to 21 eV.", "For light polarised in the direction in which the crystal conducts best, the ε₂ of the transitions between bands is already over 1 at 0.3 eV, the lowest energy that is looked at, so no onset is given.", "At 633 nm, depending on the polarisation, the reflectance runs from 73 to 79%, a contrast of 5 points by the unrounded values.", "The absorption of a small sphere of it in water has no strong, clear peak between 0.5 and 5 eV, but rises to 102 μm² per μm³ by 5 eV. The sphere's plasmon needs ε₁ near −3.5 and a small ε₂.", "From 7.92 eV to 8 eV, the highest that is looked at, ε₁ is negative for one polarisation and positive for another. But to count as hyperbolic it has to be larger in size than ε₂ in both, and no such range is 0.05 eV wide. Within that stretch it comes nearest at 7.99 eV, where ε is −0.66 + 3.1i at 3° from a and 0.03 + 2.8i nearly perpendicular to the ab plane."]}, "run_times": {"this_property": ["r²SCAN single point with independent-particle optics (9 atoms, 384 k-points, 192-point k-mesh for the optics, 119 bands, k·p interpolation between the k-points): 2.2 min on 4 vCPUs (AMD EPYC)."]}}